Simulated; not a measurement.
{"formula": "Ba2YTaO6", "space_group": "I4/m", "property": "relaxed structure and formation energy", "method": {"name": "r²SCAN", "program": "dft", "known_error": "On oxides and halides in our tests, it missed measured formation enthalpies by 0.07 eV per atom and volumes by 1% on average. Its competing phases and elements may have used any of our builds. Put on one zero, their energies agreed within 0.13 meV per atom in nine of ten, but about one magnetic run in fifty ended in another state."}, "notes": ["A learned potential took the relaxation's first steps, and DFT finished it. No distortion of lower symmetry was looked for, except any that an order of spins or orbitals brings, so the crystal may be unstable against one.", "The values with spin–orbit coupling rest on a further run, with no atom moved. All the others leave it out.", "The hull is built from a list of measured and predicted phases of these elements, in the same method. Most of those were relaxed by a learned potential and then loosely by DFT, which in a few left the potential's cell as it was.", "In our tests the cohesive energies of 22 transition metals missed by 0.4 eV per atom on average, and a compound carries its elements' errors in proportion.", "A label such as O1 counts that element's sites, in the structure's order.", "The formation energy is relative to bcc Ba, hcp Y (ferromagnetic in r²SCAN, unlike the real metal; the moments lower that metal by about 40 meV per Y atom), bcc Ta and O₂ molecules.", "In a wide-gap oxide of Ti, V, Nb, Ta, Mo or W, the gap in r²SCAN is typically 0 to 15% below the measured edge of absorption, by our tests."], "values": {"formation_energy_eV_per_atom": -3.477, "energy_above_hull_meV_per_atom": 0, "cohesive_energy_eV_per_atom": 6.8, "band_gap_eV": 4.09, "gap_is_direct": true, "least_direct_gap_eV": 4.09, "density_g_per_cm3": 7.05, "volume_Å3_per_atom": 15.09, "magnetic_order": "none", "formation_energy_with_spin_orbit_eV_per_atom": -3.476, "band_gap_with_spin_orbit_eV": 4.02, "least_direct_gap_with_spin_orbit_eV": 4.02, "dimensions_of_bonding": 3, "is_polar": false, "nearest_neighbours_Å": {"Ta–O": 2.0, "Y–O": 2.24, "Ba–O": 2.85}, "neighbours": {"Ba": "12 O (4 at 2.85, 4 at 2.99 and 4 at 3.15 Å) [BaO₁₂ cuboctahedron]", "Y": "6 O at 2.24 Å [YO₆ octahedron]", "Ta": "6 O at 2.00 Å [TaO₆ octahedron]", "O1": "1 Ta at 2.00 Å, 1 Y at 2.24 Å and 4 Ba at 2.99 Å", "O2": "1 Ta at 2.00 Å, 1 Y at 2.24 Å and 4 Ba (2 at 2.85 and 2 at 3.15 Å)"}, "shortest_distances_of_other_pairs_Å": {"Ba–Y": 3.66, "Ba–Ta": 3.66}, "lowest_mixture_of_other_formulas": [{"formula": "Ba4Ta2O9", "space_group": "P6_3/m", "share_of_atoms": 0.75, "formation_energy_eV_per_atom": -3.232, "structure_is_from": "the Materials Project"}, {"formula": "Y2O3", "space_group": "Ia-3", "share_of_atoms": 0.25, "formation_energy_eV_per_atom": -3.871, "structure_is_from": "the Materials Project"}], "energy_above_that_mixture_meV_per_atom": -85}, "measured": ["Measured on Ba2YTaO6 (Fm-3m): band gap 4.6 eV (powder, diffuse reflectance)."], "structure": {"cell": {"a": 5.965, "c": 8.48}, "sites": [["Ba", "4d", 0, 0.5, 0.25], ["Y", "2a", 0, 0, 0], ["Ta", "2b", 0, 0, 0.5], ["O", "4e", 0, 0, 0.2645], ["O", "8h", 0.2394, 0.29, 0]], "relaxed_in": "r²SCAN", "before_relaxation": {"source": "a calculated one from the Materials Project", "space_group": "I4/m", "cell": {"a": 6.025, "c": 8.566}, "sites": [["Ba", "4d", 0, 0.5, 0.25], ["Y", "2a", 0, 0, 0], ["Ta", "2b", 0, 0, 0.5], ["O", "4e", 0, 0, 0.2645], ["O", "8h", 0.2386, 0.291, 0]]}}, "notes_on_the_results": {"notes": ["Through its 12 O, Ba shares faces with 6 Ba, 4 Y and 4 Ta, and corners with 12 Ba. Through its 6 O, Y shares faces with 8 Ba, and corners with 6 Ta. Through its 6 O, Ta shares faces with 8 Ba, and corners with 6 Y.", "Another structure of this formula, one from the Materials Project in space group Fm-3m, lies 1 meV per atom above the crystal, which counts as a tie, and has nearly the same volume.", "The relaxed crystal is itself among the listed phases, one from the Materials Project, and the Materials Project or the COD lists a sample in its space group.", "No moments survive from a start with parallel spins.", "The band gap is direct, at Γ. The valence bands are as high at the zone-boundary point k = (0, 0, 1), to within 0.01 eV. Here k is in the reciprocal axes of the conventional cell."]}, "run_times": {"relaxation_and_ground_state": ["r²SCAN single point, 3 runs (10 atoms): from 6 s (4×4×4 k-mesh) to 13 s (4×4×4 k-mesh, spin-polarised) on 4 vCPUs (Intel Xeon), summing to 29 s.", "r²SCAN relaxation (10 atoms, 4×4×4 k-mesh, 4 steps): 8 s on 4 vCPUs (Intel Xeon 6975P-C).", "r²SCAN single point with band energies, 2 runs (10 atoms, 4×4×4 k-mesh): 5 s (bands at 22 k-points) and 11 s (bands at 76 k-points) on 4 vCPUs.", "r²SCAN+SOC single point with band energies (10 atoms, 4×4×4 k-mesh, bands at 10 k-points): 8 s on 4 vCPUs (Intel Xeon Platinum 8559C).", "Together these used 4.1 vCPU-minutes."]}}